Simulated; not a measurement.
{"formula": "Ca2SiB2O7", "space_group": "P-42_1m", "property": "point defect", "of": {"defect": "O vacancy", "site": ["O", "8f", 0.0788, 0.1763, 0.813]}, "method": {"name": "DD-RSH-CAM supercell at one k-point, with the atoms held where r²SCAN left them after a search in PBEsol, and corrected for its size", "program": "VASP 6.6.1, with our DFT code for the band gap and the permittivities, and pydefect 0.10.1 for the correction", "known_error": "Seven anion vacancies' levels were 0.2 eV from measured ones on average."}, "notes": ["The remaining notes are on the crystal's structure and ground state.", "The gap in r²SCAN is typically 20 to 30% too narrow, by our tests."], "caution": "Some of these results are doubtful; see the notes after them.", "values": {"host_band_gap_eV": 9.78, "stable_charges": [2, 0, -1, -2], "further_charges_may_be_stable": true, "transition_levels": [{"charges": "+2/0", "above_valence_band_eV": 5.17, "below_conduction_band_eV": 4.61}, {"charges": "0/-1", "above_valence_band_eV": 7.89, "below_conduction_band_eV": 1.9}, {"charges": "-1/-2", "above_valence_band_eV": 8.08, "below_conduction_band_eV": 1.7}]}, "structure": {"cell": {"a": 7.103, "c": 4.806}, "sites": [["Ca", "4e", 0.1604, 0.6604, 0.4895], ["Si", "2a", 0, 0, 0], ["B", "4e", 0.3671, 0.8671, 0.0381], ["O", "2c", 0, 0.5, 0.8413], ["O", "4e", 0.3559, 0.8559, 0.7513], ["O", "8f", 0.0788, 0.1763, 0.813]], "relaxed_in": "r²SCAN", "starting_structure": "a measured one from the Crystallography Open Database"}, "ground_state": {"method": "r²SCAN", "program": "our DFT code", "energy_above_hull_meV_per_atom": 0, "magnetic_order": "none"}, "notes_on_the_results": {"notes": ["Charges from +2 to −4 were calculated, in a supercell of 96 atoms whose images lie 10.0 Å apart. There, at one mean-value k-point, away from Γ, VASP relaxed 21 defect structures with PBEsol, and then, with r²SCAN, the best at each charge that the defect held. A relaxation stops, often at its first step in the second functional, once it is predicted to gain under 4 meV more in the first or 8 meV in the second, and that gain is counted. One that runs out of steps may have up to 50 meV left. The size correction (after Kumagai and Oba) uses a static permittivity of 7.6 to 9.4 by axis. Of three sites it is on the one that is lowest at a charge of +2, by 0.02 and 0.48 eV in PBEsol. Its other charges were started only there, and on another site its levels may differ.", "VASP then ran DD-RSH-CAM on seven of the defect's structures and on the perfect cell, with the atoms held. Those are the states that were stable in r²SCAN or might become so, and the hybrid hasn't tested any other charge. The valence-band top is the perfect cell's highest level, moved by r²SCAN's step from its k-point to the true top, and the gap of 9.8 eV is DD-RSH-CAM's by our DFT code. DD-RSH-CAM's share of exact exchange falls from 100% at short range to 33% at long range, which is the inverse of the crystal's electronic permittivity, and is half way between at 0.3 Å.", "The study in r²SCAN has these doubts. A charge more negative than −2 would be unusual for this defect, and isn't counted. Whether a charge more negative than −2 is stable isn't known, since that turns on an energy that this method can't give. The hybrid ran only on its structures, so a level beside a charge of −3 isn't settled here either.", "As the Fermi level rises through the gap, the defect's charge seems to go from +2 to 0, then −1, then −2, then −3, then −4. (+2/0) lies 5.17 eV above the valence-band top and 4.61 eV below the conduction-band bottom. It takes more than one electron at once (negative U), and there the charge +1 lies 0.64 eV higher. (0/−1) lies 7.89 eV above the valence-band top and 1.90 eV below the conduction-band bottom. (−1/−2) lies 8.08 eV above the valence-band top and 1.70 eV below the conduction-band bottom. (−2/−3) isn't settled, and came out 8.92 eV above the valence-band top and 0.87 eV below the conduction-band bottom. (−3/−4) isn't settled, and came out 9.60 eV above the valence-band top and 0.19 eV below the conduction-band bottom.", "Counting from the valence-band top, the study from r²SCAN's energies, in HSE06's gap of 7.7 eV, has (+2/0) at 3.58 eV; (0/−1) at 6.18 eV; (−1/−2) at 6.52 eV; (−2/−3) at 7.30 eV. That puts (+2/0) 4.15 eV, (0/−1) 1.54 eV, (−1/−2) 1.20 eV and (−2/−3) 0.42 eV below HSE06's conduction-band bottom. Not all of that study's levels are settled.", "At a charge of +2, its nearest B (at first 1.58 Å away) moves about 0.45 Å outwards, and its nearest Si (at first 1.64 Å away) moves about 0.8 Å outwards. At a charge of 0, its nearest B (at first 1.58 Å away) moves about 0.3 Å outwards, and its nearest Si (at first 1.64 Å away) moves about 0.2 Å inwards. At a charge of −1, with one unpaired electron and 43% of the atoms' spin on one B, its nearest B (at first 1.58 Å away) moves about 0.05 Å outwards, and its nearest Si (at first 1.64 Å away) moves about 0.4 Å inwards. At a charge of −2, its nearest B (at first 1.58 Å away) moves about 0.05 Å inwards, and its nearest Si (at first 1.64 Å away) moves about 0.6 Å inwards. At a charge of −3, with one unpaired electron and 43% of the atoms' spin on one B, its nearest B (at first 1.58 Å away) moves by under 0.05 Å on average, and its nearest Si (at first 1.64 Å away) moves about 0.55 Å inwards.", "At a charge of −4, DD-RSH-CAM leaves a force of 0.8 eV/Å, net of any in the perfect cell, on an atom, so that state might gain up to some tenths of an eV by relaxing.", "That near the conduction-band bottom, and at so high a charge, (−3/−4) may not lie in the gap at all, given the error of the correction for the cell's size. At a charge of −3 or −4 the defect has more electrons than its kind usually holds. The extra electrons may be trapped on the host's atoms beside it, and no run shows whether they would be lower if trapped far away.", "The charge −1 is stable by only 0.10 eV, which is within this method's error, so it may not be stable at all. In our tests on nine oxides of Zn, Cd or main-group metals, DD-RSH-CAM's gap was always wider than the measured one, by 0.7 eV on average. So this gap may be too wide, and levels may lie nearer one edge or both than is given."]}, "run_times": {"this_property": ["Our DFT code, r²SCAN DFPT permittivity and Born charges with their ground state (24 atoms, 48 k-points, further k-points of its own for the field's response): 13 s on 16 vCPUs (AMD EPYC).", "Our DFT code, RPA@r²SCAN dielectric matrix at one q-point with its ground state (24 atoms, 2 k-points, 1,011 empty bands, 150 eV screening cutoff): 22 s on 16 vCPUs (Intel Xeon).", "Our DFT code, DD-RSH-CAM single point (24 atoms, 36 k-points): 69 s on 16 vCPUs (Intel Xeon Platinum 8259CL).", "Our DFT code, DD-RSH-CAM's screened stand-in single point with band energies (24 atoms, 36 k-points, bands at 1 k-point): 77 s on 16 vCPUs (Intel Xeon).", "Our DFT code, r²SCAN single point (24 atoms, 48 k-points): 16 s on 4 vCPUs (Intel Xeon).", "Our DFT code, HSE06 single point with band energies (24 atoms, 36 k-points, bands at 1 k-point): 24 s on 16 vCPUs (AMD EPYC).", "Our DFT code, r²SCAN single point with band energies (24 atoms, 108 k-points, bands at 4 k-points): 21 s on 4 vCPUs (Intel Xeon).", "Our DFT code, r²SCAN DFPT Γ-point phonons, permittivity and Born charges with their ground state (24 atoms, 48 k-points, further k-points of its own for the field's response): 52 s on 16 vCPUs (AMD EPYC).", "pydefect, finite-size charge corrections, 30 runs: 1 to 3 s each on 4 vCPUs, summing to 62 s.", "Its runs, timed or not, include those on the perfect crystal, and the semilocal search for the defect's structures."]}}